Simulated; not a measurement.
{"formula": "AcUN3", "space_group": "Pm-3m", "property": "spin–orbit splittings at the band edges", "method": {"name": "r²SCAN with spin–orbit coupling", "program": "dft", "known_error": "In our tests on 11 semiconductors with no atom heavier than tellurium, r²SCAN's split-off energies were typically 5% under the measured ones (in Carrier and Wei, arXiv:cond-mat/0403409), while its gaps are usually too narrow, and its spin splittings have had only one test against measurement (Sakano et al., arXiv:1205.3005)."}, "notes": ["The bands, and so the gap, were made self-consistent with spin–orbit coupling, with no atom moved.", "The crystal has an inversion, which with time reversal keeps every level twofold, so no band's spins are split.", "The remaining notes are on the crystal's structure and ground state.", "In our tests against measurement, r²SCAN bound U₂N₃ too strongly, by 0.12 to 0.15 eV per atom, though it had UN's formation energy right.", "The gap in r²SCAN is typically 20 to 30% too narrow, by our tests.", "With spin–orbit coupling a gap in r²SCAN is usually too narrow, so it needn't be nearer the real one than the gap without."], "caution": "The crystal's structure or ground state is in some doubt; see the notes after the results.", "values": {"r²SCAN_gap_without_the_coupling_eV": 1.13, "r²SCAN_gap_with_the_coupling_eV": 0.42, "valence_top_at": "Γ", "conduction_bottom_at": "R", "valence_split_off_energy_eV": 1.9, "valence_spin_splitting_meV": 0, "valence_spin_splitting_coefficient_α_eV_Å": 0, "conduction_spin_splitting_meV": 0, "conduction_spin_splitting_coefficient_α_eV_Å": 0}, "structure": {"cell": {"a": 4.309}, "sites": [["Ac", "1a", 0, 0, 0], ["U", "1b", 0.5, 0.5, 0.5], ["N", "3c", 0, 0.5, 0.5]], "relaxed_in": "r²SCAN", "starting_structure": "a calculated one from the Open Quantum Materials Database"}, "ground_state": {"method": "r²SCAN", "program": "dft", "energy_above_hull_meV_per_atom": 52, "magnetic_order": "none"}, "notes_on_the_results": {"notes": ["Without the coupling, the valence edge at Γ is a threefold level. With it, the edge there is fourfold, counting spins, and a twofold level lies 1.90 eV lower, which is the split-off energy.", "Without the coupling, the conduction edge isn't a threefold level that lies clear of the other bands, so it gets no split-off energy.", "The remaining notes are on the crystal's structure and ground state.", "The crystal lies 52 meV per atom above another structure of this formula, one built by analogy with a form of LaUN₃, in space group Pnma."]}, "run_times": {"this_property": ["r²SCAN+SOC single point with band energies (5 atoms, 108 k-points, with a search for the band edges over many further k-points): 10 s on 16 vCPUs (AMD EPYC)."]}}